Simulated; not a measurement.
{"formula": "Zn2Al2S5", "space_group": "P2_1", "property": "infrared spectrum", "method": {"name": "r²SCAN, from the harmonic vibrations at Γ and the Born charges", "program": "dft", "known_error": "In our tests of r²SCAN on 200 measured infrared and Raman lines of 41 crystals, half of the frequencies were within 1.6% and nine in ten within 7%, soft ones worst, but no intensity was compared with a measurement."}, "notes": ["By symmetry, the optical modes are 26A + 25B, seen in both Raman and infrared spectra.", "Only a few kinds of bond are examined in naming a mode's motion, so it may also stretch others.", "The lines are at their harmonic, transverse frequencies. Stability away from Γ wasn't calculated. Intensities are areas, averaged over directions and for a mole of the formula as it's written. A relative one has the largest as 100. Brackets give the direction of the field that is absorbed. Only the main shares of the kinetic energy are given.", "The remaining notes are on the crystal's structure and ground state.", "The gap in r²SCAN is typically 20 to 30% too narrow, by our tests."], "caution": "Some of these results are doubtful; see the notes after them.", "values": {"infrared_active_lines": 51, "strongest_line_cm-1": 434, "its_intensity_km_per_mol": 451, "total_intensity_km_per_mol": 3454, "highest_polar_longitudinal_frequency_cm-1": 511, "lines": [{"frequency_cm-1": 78, "symmetry": "A (∥ b)", "relative_intensity": 0, "raman_active": true, "kinetic_energy": "Zn 56%, S 35%"}, {"frequency_cm-1": 84, "symmetry": "A (∥ b)", "relative_intensity": 0, "raman_active": true, "kinetic_energy": "Zn 57%, S 33%"}, {"frequency_cm-1": 87, "symmetry": "B (⊥ b)", "relative_intensity": 0, "raman_active": true, "kinetic_energy": "Zn 64%, S 29%"}, {"frequency_cm-1": 89, "symmetry": "B (⊥ b)", "relative_intensity": 0, "raman_active": true, "kinetic_energy": "Zn 65%, S 29%"}, {"frequency_cm-1": 95, "symmetry": "A (∥ b)", "relative_intensity": 0, "raman_active": true, "kinetic_energy": "Zn 63%, S 28%"}, {"frequency_cm-1": 97, "symmetry": "A (∥ b)", "relative_intensity": 0, "raman_active": true, "kinetic_energy": "Zn 65%, S 29%"}, {"frequency_cm-1": 113, "symmetry": "B (⊥ b)", "relative_intensity": 0, "raman_active": true, "kinetic_energy": "Zn 64%, S 30%"}, {"frequency_cm-1": 114, "symmetry": "A (∥ b)", "relative_intensity": 0, "raman_active": true, "kinetic_energy": "Zn 63%, S 26%"}, {"frequency_cm-1": 120, "symmetry": "B (⊥ b)", "relative_intensity": 3, "raman_active": true, "kinetic_energy": "S 45%, Zn 40%"}, {"frequency_cm-1": 124, "symmetry": "A (∥ b)", "relative_intensity": 3, "raman_active": true, "kinetic_energy": "S 48%, Zn 35%, Al 17%"}, {"frequency_cm-1": 132, "symmetry": "B (⊥ b)", "relative_intensity": 3, "raman_active": true, "kinetic_energy": "Zn 58%, S 35%"}, {"frequency_cm-1": 132, "symmetry": "A (∥ b)", "relative_intensity": 0, "raman_active": true, "kinetic_energy": "S 49%, Zn 36%"}, {"frequency_cm-1": 136, "symmetry": "B (⊥ b)", "relative_intensity": 3, "raman_active": true, "kinetic_energy": "Zn 46%, S 37%, Al 17%"}, {"frequency_cm-1": 150, "symmetry": "A (∥ b)", "relative_intensity": 1, "raman_active": true, "kinetic_energy": "S 53%, Al 29%, Zn 18%"}, {"frequency_cm-1": 162, "symmetry": "B (⊥ b)", "relative_intensity": 3, "raman_active": true, "kinetic_energy": "S 63%, Al 21%, Zn 15%"}, {"frequency_cm-1": 170, "symmetry": "A (∥ b)", "relative_intensity": 0, "raman_active": true, "kinetic_energy": "S 47%, Al 33%, Zn 20%"}, {"frequency_cm-1": 171, "symmetry": "B (⊥ b)", "relative_intensity": 0, "raman_active": true, "kinetic_energy": "S 70%, Al 20%"}, {"frequency_cm-1": 182, "symmetry": "A (∥ b)", "relative_intensity": 0, "raman_active": true, "kinetic_energy": "S 70%, Al 23%"}, {"frequency_cm-1": 186, "symmetry": "B (⊥ b)", "relative_intensity": 7, "raman_active": true, "kinetic_energy": "S 61%, Al 31%"}, {"frequency_cm-1": 195, "symmetry": "A (∥ b)", "relative_intensity": 3, "raman_active": true, "kinetic_energy": "S 64%, Al 34%"}, {"frequency_cm-1": 204, "symmetry": "B (⊥ b)", "relative_intensity": 13, "raman_active": true, "kinetic_energy": "Zn 38%, S 37%, Al 24%"}, {"frequency_cm-1": 219, "symmetry": "A (∥ b)", "relative_intensity": 0, "raman_active": true, "kinetic_energy": "S 70%, Zn 18%"}, {"frequency_cm-1": 237, "symmetry": "A (∥ b)", "relative_intensity": 0, "raman_active": true, "kinetic_energy": "S 64%, Zn 25%", "motion": "stretches Zn–S"}, {"frequency_cm-1": 259, "symmetry": "B (⊥ b)", "relative_intensity": 9, "raman_active": true, "kinetic_energy": "S 80%", "motion": "stretches Zn–S"}, {"frequency_cm-1": 265, "symmetry": "B (⊥ b)", "relative_intensity": 20, "raman_active": true, "kinetic_energy": "S 69%, Zn 27%", "motion": "stretches Zn–S"}, {"frequency_cm-1": 270, "symmetry": "A (∥ b)", "relative_intensity": 22, "raman_active": true, "kinetic_energy": "S 80%, Zn 15%", "motion": "stretches Zn–S"}, {"frequency_cm-1": 274, "symmetry": "A (∥ b)", "relative_intensity": 26, "raman_active": true, "kinetic_energy": "S 75%, Zn 21%", "motion": "stretches Zn–S"}, {"frequency_cm-1": 283, "symmetry": "B (⊥ b)", "relative_intensity": 19, "raman_active": true, "kinetic_energy": "S 77%, Zn 15%", "motion": "stretches Zn–S"}, {"frequency_cm-1": 290, "symmetry": "B (⊥ b)", "relative_intensity": 41, "raman_active": true, "kinetic_energy": "S 71%, Zn 18%", "motion": "stretches Zn–S"}, {"frequency_cm-1": 295, "symmetry": "A (∥ b)", "relative_intensity": 1, "raman_active": true, "kinetic_energy": "S 69%, Zn 20%", "motion": "stretches Zn–S"}, {"frequency_cm-1": 299, "symmetry": "B (⊥ b)", "relative_intensity": 3, "raman_active": true, "kinetic_energy": "S 82%", "motion": "stretches Zn–S"}, {"frequency_cm-1": 302, "symmetry": "A (∥ b)", "relative_intensity": 5, "raman_active": true, "kinetic_energy": "S 85%", "motion": "stretches Zn–S"}, {"frequency_cm-1": 313, "symmetry": "B (⊥ b)", "relative_intensity": 1, "raman_active": true, "kinetic_energy": "S 73%, Zn 17%", "motion": "stretches Zn–S"}, {"frequency_cm-1": 329, "symmetry": "A (∥ b)", "relative_intensity": 28, "raman_active": true, "kinetic_energy": "S 89%", "motion": "stretches Zn–S"}, {"frequency_cm-1": 331, "symmetry": "A (∥ b)", "relative_intensity": 0, "raman_active": true, "kinetic_energy": "S 94%", "motion": "stretches Zn–S"}, {"frequency_cm-1": 332, "symmetry": "B (⊥ b)", "relative_intensity": 13, "raman_active": true, "kinetic_energy": "S 83%, Zn 16%", "motion": "stretches Zn–S"}, {"frequency_cm-1": 337, "symmetry": "A (∥ b)", "relative_intensity": 9, "raman_active": true, "kinetic_energy": "S 79%, Zn 16%", "motion": "stretches Zn–S"}, {"frequency_cm-1": 356, "symmetry": "B (⊥ b)", "relative_intensity": 3, "raman_active": true, "kinetic_energy": "S 93%"}, {"frequency_cm-1": 361, "symmetry": "B (⊥ b)", "relative_intensity": 8, "raman_active": true, "kinetic_energy": "S 95%", "motion": "stretches Al–S"}, {"frequency_cm-1": 417, "symmetry": "A (∥ b)", "relative_intensity": 55, "raman_active": true, "kinetic_energy": "Al 60%, S 40%", "motion": "stretches Al–S"}, {"frequency_cm-1": 419, "symmetry": "B (⊥ b)", "relative_intensity": 64, "raman_active": true, "kinetic_energy": "Al 55%, S 45%", "motion": "stretches Al–S"}, {"frequency_cm-1": 422, "symmetry": "A (∥ b)", "relative_intensity": 3, "raman_active": true, "kinetic_energy": "Al 63%, S 37%", "motion": "stretches Al–S"}, {"frequency_cm-1": 428, "symmetry": "B (⊥ b)", "relative_intensity": 39, "raman_active": true, "kinetic_energy": "S 51%, Al 49%", "motion": "stretches Al–S"}, {"frequency_cm-1": 434, "symmetry": "B (⊥ b)", "relative_intensity": 100, "raman_active": true, "kinetic_energy": "Al 59%, S 41%", "motion": "stretches Al–S"}, {"frequency_cm-1": 437, "symmetry": "A (∥ b)", "relative_intensity": 8, "raman_active": true, "kinetic_energy": "S 51%, Al 49%", "motion": "stretches Al–S"}, {"frequency_cm-1": 441, "symmetry": "B (⊥ b)", "relative_intensity": 9, "raman_active": true, "kinetic_energy": "Al 65%, S 34%", "motion": "stretches Al–S"}, {"frequency_cm-1": 442, "symmetry": "A (∥ b)", "relative_intensity": 87, "raman_active": true, "kinetic_energy": "S 53%, Al 47%", "motion": "stretches Al–S"}, {"frequency_cm-1": 452, "symmetry": "A (∥ b)", "relative_intensity": 12, "raman_active": true, "kinetic_energy": "Al 59%, S 41%", "motion": "stretches Al–S"}, {"frequency_cm-1": 459, "symmetry": "B (⊥ b)", "relative_intensity": 89, "raman_active": true, "kinetic_energy": "Al 61%, S 39%", "motion": "stretches Al–S"}, {"frequency_cm-1": 472, "symmetry": "A (∥ b)", "relative_intensity": 6, "raman_active": true, "kinetic_energy": "Al 56%, S 43%", "motion": "stretches Al–S"}, {"frequency_cm-1": 478, "symmetry": "B (⊥ b)", "relative_intensity": 44, "raman_active": true, "kinetic_energy": "Al 62%, S 38%", "motion": "stretches Al–S"}]}, "structure": {"cell": {"a": 6.508, "b": 6.148, "c": 9.895, "beta": 109.16}, "sites": [["Zn", "2a", 0.0304, 0, 0.3893], ["Zn", "2a", 0.2388, 0.9863, 0.8077], ["Al", "2a", 0.1614, 0.4996, -0.0001], ["Al", "2a", 0.3712, 0.4972, 0.3968], ["S", "2a", 0.0406, 0.6156, 0.4009], ["S", "2a", 0.1639, 0.1299, 0.0037], ["S", "2a", 0.2433, 0.6119, 0.8091], ["S", "2a", 0.3758, 0.1286, 0.4057], ["S", "2a", 0.4276, 0.6228, 0.1983]], "relaxed_in": "r²SCAN", "starting_structure": "a calculated one from the Materials Project"}, "ground_state": {"method": "r²SCAN", "program": "dft", "energy_above_hull_meV_per_atom": 15, "magnetic_order": "none"}, "notes_on_the_results": {"notes": ["The second strongest line, at 459 cm⁻¹, is 89% as strong as the strongest, so a small error could make them change places.", "The Born charges, as means over directions and each element's atoms, are 1.97 for Zn, 2.57 for Al and −1.82 for S. A line's dipole needn't follow from the mean Born charges, since their principal values run from −2.43 to −0.93 for S."]}, "run_times": {"this_property": ["r²SCAN DFPT Γ-point phonons, permittivity and Born charges with their ground state (18 atoms, 24 k-points, further k-points of its own for the field's response): 4.8 min on 4 vCPUs (Intel Xeon Platinum 8259CL)."]}}